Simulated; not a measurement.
{"formula": "CsMnBr3", "space_group": "P6_3/mmc", "property": "the elastic constants, and the bulk, shear and Young's moduli, in a hybrid", "method": {"name": "small strains in a hybrid, starting from the crystal as relaxed in HSEsol", "program": "dft", "run_in": "HSEsol", "as_run": ["The DFT code strained the relaxed crystal in HSEsol. Its stresses aren't corrected for its coarse k-mesh, since r²SCAN may not hold this insulator's state."], "in_general": "The crystal is strained slightly along each independent direction, in the hybrid that relaxed it and its own magnetic order. Each cell's atoms are relaxed on a coarse k-mesh, and r²SCAN's change of stress on a fine one corrects for that, except in a magnetic or correlated insulator, or where a strain nearly closes r²SCAN's gap. The moduli are Hill's means at 0 K. The DFT code relaxes the crystal and each strained cell's atoms, and gives the stresses. Our own scripts combine them and fit the constants."}, "caution": "Some of these results are doubtful; see the notes after them.", "structure": {"cell": {"a": 7.602, "c": 6.413}, "sites": [["Cs", "2c", "1/3", "2/3", 0.25], ["Mn", "2a", 0, 0, 0], ["Br", "6h", 0.8386, 0.6772, 0.25]], "relaxed_in": "HSEsol", "starting_structure": "a measured one from the Crystallography Open Database"}, "values": {"bulk_modulus_in_GPa": 15, "shear_modulus_in_GPa": 6, "Young's_modulus_in_GPa": 15}, "notes_on_the_results": {"notes": ["The DFT code strained the relaxed crystal in HSEsol. Its stresses aren't corrected for its coarse k-mesh, since r²SCAN may not hold this insulator's state.", "Elastic constants in GPa (atoms relaxed under strains of about 1%, x along a and y in the plane of a and b, averaged over magnetic domains): C₁₁ = 27.2, C₁₂ = 9.2, C₁₃ = 5.1, C₃₃ = 40.6, C₄₄ = 1.8.", "A polycrystal, by Hill's mean: bulk modulus 14.8 GPa, shear modulus 5.6 GPa, Young's modulus 14.9 GPa, Poisson's ratio 0.33. The crystal is so anisotropic that the mean is only a rough guide, since Reuss's and Voigt's bounds put the shear modulus between 3.6 and 7.6 GPa."]}, "run_times": {"this_calculation": ["HSEsol relaxation in a fixed cell for the elastic constants, 7 runs (20 atoms, 6 k-points, spin-polarised): from 2.8 min (2 steps) to 20 min (5 steps) on 16 vCPUs, summing to 65 min."]}}